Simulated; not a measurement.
{"formula": "CdBeS2", "space_group": "I-42d", "property": "point defect", "of": {"defect": "Li on Cd's site"}, "method": {"name": "HSE06 supercell at one k-point, with the atoms held where r²SCAN left them after a search in PBEsol, and corrected for its size", "program": "VASP 6.6.1, with our DFT code for the band gap and the permittivities, and pydefect 0.10.1 for the correction", "known_error": "Only two deep acceptors' levels were checked, which were 0.06 and 0.13 eV deeper than measured; it binds localised holes less deeply than our study in r²SCAN, by up to 2 eV in the widest gaps."}, "notes": ["Charges from +3 to −1 were calculated, in a supercell of 48 atoms whose images lie 10.0 Å apart. There, at one mean-value k-point, away from Γ, VASP relaxed 15 defect structures with PBEsol, and then, with r²SCAN, the best at each charge that the defect held. A relaxation stops, often at its first step in the second functional, once it is predicted to gain under 4 meV more in the first or 8 meV in the second, and that gain is counted. One that runs out of steps may have up to 50 meV left. The size correction (after Kumagai and Oba) uses a static permittivity of 8.9 to 9.0 by axis.", "This Li has no valence electron left to give once the defect's charge is −1, so at +1 the further holes are on the host's atoms. Only the nearest neighbours are listed, so longer bonds may be left out.", "The remaining notes are on the crystal's structure and ground state.", "The gap in r²SCAN is typically 20 to 30% too narrow, by our tests."], "caution": "Some of these results are doubtful; see the notes after them.", "values": {"host_band_gap_eV": 3.52, "stable_charges": null, "transition_levels": [{"charges": "+1/-1", "above_valence_band_eV": null, "below_conduction_band_eV": null}]}, "structure": {"cell": {"a": 5.47, "c": 10.183}, "sites": [["Cd", "4a", 0, 0, 0], ["Be", "4b", 0, 0, 0.5], ["S", "8d", 0.3137, 0.25, 0.125]], "relaxed_in": "r²SCAN", "starting_structure": "a calculated one from the Alexandria database"}, "ground_state": {"method": "r²SCAN", "program": "our DFT code", "energy_above_hull_meV_per_atom": 36, "magnetic_order": "none"}, "notes_on_the_results": {"notes": ["VASP then ran HSE06 on four of the defect's structures and on the perfect cell, with the atoms held. Those are the states that were stable in r²SCAN or might become so, and the hybrid hasn't tested any other charge. The valence-band top is the perfect cell's highest level, moved by r²SCAN's step from its k-point to the true top, and the gap of 3.5 eV is HSE06's by our DFT code.", "As the Fermi level rises through the gap, the defect's charge seems to go from +1 to −1. (+1/−1) isn't settled: at a charge of 0, the study in r²SCAN, with self-interaction taken out, traps its hole, and the hybrid binds it less than that study does, and by under 0.6 eV if at all, on a structure from that study. Whatever that state's energy, the charges +1 and −1 cross 0.47 eV above the valence-band top and 3.06 eV below the conduction-band bottom, so the acceptor level is at least that deep. The charge of +1 may not be stable at all, since the state at a charge of 0 may lie lower.", "Counting from the valence-band top, the study from r²SCAN's energies, in the same gap, has (+1/0) at 0.32 eV; (0/−1) at 0.48 eV. That study's energy at a charge of 0 isn't plain r²SCAN's, whose self-interaction tends to spread a carrier. The trapped hole's energy is taken from its orbital, as calculated in the same structure without that carrier.", "At a charge of −1, it has 4 S at 2.46 Å, where Cd had 4 S at 2.54 Å. At a charge of +1, it has 4 S at 2.38 to 2.53 Å, where Cd had 4 S at 2.54 Å, and one S atom has moved 1.1 Å off its site, and two S have formed a bond of 2.11 Å.", "With self-interaction taken out, the study in r²SCAN traps a hole 0.48 eV from the valence-band top, at a charge of 0. Methods can differ by half an eV or more on such a carrier, even on one structure.", "These further numbers aren't settled. A state at a charge of 0 isn't counted, since a carrier is bound less than in r²SCAN with its self-interaction taken out. If it is counted, then by HSE06's own states, at +1, 0 and −1, the metastable (0/−1) lies 0.19 eV above the valence-band top. The energy of so spread a hole depends on the cell. At its one k-point, the perfect crystal's highest filled level lies 0.25 eV below the valence-band top, and the hole gains up to 0.14 eV by exchange with itself.", "HSE06 often makes so wide a gap too narrow, by a few tenths of an eV or, in the widest, by over 2 eV, so levels may lie further from one edge or both than is given, and one just inside the true gap may be missed."]}, "run_times": {"this_property": ["Our DFT code, r²SCAN single point (8 atoms, 75 k-points): 7 s on 4 vCPUs (Intel Xeon).", "Our DFT code, HSE06 single point (8 atoms, 75 k-points): 28 s on 16 vCPUs (Intel Xeon).", "Our DFT code, r²SCAN single point with band energies (8 atoms, 147 k-points, bands at 4 k-points): 8 s on 4 vCPUs (Intel Xeon).", "Our DFT code, r²SCAN DFPT Γ-point phonons, permittivity and Born charges with their ground state (8 atoms, 5×5×5 k-mesh, further k-points of its own for the field's response): 19 s on 16 vCPUs (AMD EPYC).", "pydefect, finite-size charge corrections, 20 runs: 2 to 4 s each on 4 vCPUs (Intel Xeon), summing to 49 s.", "Its runs, timed or not, include those on the perfect crystal, and the semilocal search for the defect's structures."]}}